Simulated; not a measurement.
{"material": "amorphous Ge₁₀Te₉₀ oxide", "nominal_atomic_percent": {"Ge": 3.33, "O": 66.67, "Te": 30.0}, "how_its_cells_were_made": "The learned potential PET-MAD-S 1.6 cooled 6 melts of about 100 atoms (starting temperature 2700 to 3300 K) at 60 to 72 K/ps, with its pressure corrected to DFT's, to 45% of their starting temperature, and then to 300 K in a few ps. VASP, in r²SCAN+rVV10 without spin, then relaxed each glass's atoms and volume at 0 K. Springs kept the hot anions from pairing. So fast a quench leaves more disorder than a real glass has, and the composition may really crystallise or unmix.", "cells": 6, "density": {"method": "The volume that VASP's r²SCAN+rVV10 gave after the learned potential's quench.", "known_error": "It was 4% from the measured density (root mean square) in 45 oxide glasses and dense films.", "g_per_cm3": 5.55}, "thermal_conductivity": {"method": "Calculated by the harmonic theory of Allen and Feldman, in r²SCAN+rVV10 without spin, by our plane-wave PAW DFT code. That relaxed each cell's atoms again at its volume, to 0.003 eV/Å, and found its force constants by perturbation theory, at 500 eV and Γ. They were interpolated to 4×4×4 wavevectors, with the long-ranged forces of the Born charges. A mode's diffusivity sums its couplings to the others by the heat flux, and we gave that sum's delta function a Gaussian's standard deviation of 0.92 to 0.94 meV, which is four spacings of the lower half of the modes. The modes have Bose–Einstein statistics, and the structure is frozen at every temperature. Anharmonicity, the long free paths of sound waves, any electrons' heat and a film's interfaces are left out.", "known_error": "It usually reads low, and it failed its check on films. For about 55 bulk oxide glasses at room temperature, it gave a median 0.8 of the measured value, and 0.65 to 1.1 for eight in ten. About a quarter of those were measured as diffusivities, which we multiplied by our own heat capacities. For 19 oxide and nitride films the median was 0.8 too, but that range was 0.5 to 1.6, and it predicted the changes between one laboratory's films no better than assuming none. In–Zn and In–Ga–Zn oxides read 0.45 to 0.75, and no oxide of Hf or Zr could be checked. Other temperatures are nearly unchecked, and the cold values can be much lower still, as Si₃N₄'s was at 100 K.", "numerical_tests": "In tests on three to fourteen oxide cells each, other k-points, a higher cutoff or HSE06 moved the value at 300 K by under 2%. Twice the atoms moved Al₂O₃'s by 2%, and SiO₂'s by −1 ± 8%. VASP's force constants, with our own sum, agreed within 3% in two cells.", "cautions": ["Some of these results are doubtful; see the notes after them."], "at_300_k_w_per_m_k": 0.516, "its_standard_error_over_the_cells": 0.01, "by_cell_at_300_k_w_per_m_k": {"1": 0.535, "2": 0.471, "3": 0.493, "4": 0.517, "5": 0.563, "6": 0.516}, "thermal_diffusivity_at_300_k_mm2_per_s": 0.246, "by_temperature_w_per_m_k": {"100 K": 0.299, "150 K": 0.382, "200 K": 0.441, "250 K": 0.484, "300 K": 0.516, "400 K": 0.556, "500 K": 0.579, "600 K": 0.593}, "notes_on_the_results": {"cautions": ["In cell 5, some interpolated modes away from Γ are imaginary, and are left out."]}}, "minimum_thermal_conductivity": {"method": "Cahill and Pohl's formula, for comparison, with the speeds of sound from Voigt's averages of VASP's r²SCAN+rVV10 elastic constants. For those a learned potential proposed how the ions follow a strain.", "known_error": "For about 75 oxides and nitrides, the value at 300 K was a median 1.0 times the measured one, and 0.7 to 1.6 for eight in ten. Such cells' Young's moduli average about a fifth under the measured ones, so the speeds are probably a tenth low.", "longitudinal_and_transverse_speeds_km_per_s": [3.26, 1.84], "at_300_k_w_per_m_k": 0.6, "at_high_temperature_w_per_m_k": 0.62}, "thermodynamics": {"method": "Our harmonic sums over the same r²SCAN+rVV10 modes of our DFT code, at constant volume.", "known_error": "They weren't checked against measurements. They leave out anharmonicity, expansion, the glass transition and the configurational entropy.", "heat_capacity_j_per_g_k": {"100 K": 0.184, "150 K": 0.256, "200 K": 0.309, "250 K": 0.349, "300 K": 0.378, "400 K": 0.416, "500 K": 0.437, "600 K": 0.451}, "vibrational_entropy_at_300_k_j_per_k_and_mole_of_atoms": 23.6, "zero_point_energy_mev_per_atom": 62.7}, "vibrations": {"method": "Our sums over the same harmonic r²SCAN+rVV10 modes and Allen–Feldman diffusivities of our DFT code, with the cells pooled. A participation ratio is 1 where all atoms share a mode's energy equally.", "known_error": "They weren't checked against measurements. In four cells of various glasses, VASP's wavenumbers agreed within about 5 cm⁻¹ (root mean square). So small a cell describes the lowest band poorly, and overstates a localised mode's participation ratio.", "columns": ["per cent of the modes", "their mean diffusivity in mm²/s", "per cent of the conductivity at 300 K", "their mean participation ratio at Γ", "per cent of the infrared intensity at Γ, by the Born charges of every cell"], "by_wavenumber_per_cm": {"0 to 50": [4.8, 0.514, 12.8, 0.28, 0.5], "50 to 100": [10.8, 0.337, 18.8, 0.31, 1.8], "100 to 150": [10.1, 0.255, 13.1, 0.36, 2.8], "150 to 200": [9.9, 0.228, 11.1, 0.39, 5.0], "200 to 250": [9.0, 0.215, 9.1, 0.38, 6.9], "250 to 300": [8.5, 0.214, 8.2, 0.35, 9.3], "300 to 350": [6.8, 0.218, 6.3, 0.33, 8.7], "350 to 400": [5.4, 0.188, 4.1, 0.24, 6.4], "400 to 450": [5.2, 0.154, 3.0, 0.17, 5.9], "450 to 500": [4.5, 0.13, 2.0, 0.14, 5.9], "500 to 550": [3.4, 0.114, 1.2, 0.1, 7.0], "550 to 600": [3.3, 0.171, 1.6, 0.13, 9.7], "600 to 650": [4.4, 0.237, 2.7, 0.19, 12.2], "650 to 700": [3.8, 0.26, 2.3, 0.21, 7.0], "700 to 750": [3.9, 0.238, 1.9, 0.22, 5.4], "750 to 800": [4.0, 0.185, 1.4, 0.15, 3.7], "800 to 850": [2.1, 0.095, 0.3, 0.07, 1.4], "850 to 900": [0.3, 0.019, 0.0, 0.04, 0.3]}}, "dielectric_response": {"method": "Perturbation theory in r²SCAN+rVV10 by our DFT code, on a shifted 2×2×2 mesh, with the ions' part from the harmonic modes at Γ. One soft mode can dominate that part in a cell, so these are medians over every cell.", "known_error": "These weren't themselves checked against measurements. In 356 oxide cells both constants were a median 2% above those of a method in VASP, whose static constant erred by about 25% against measured oxides. That one was 1.6 to 1.8 times too high for five of nine films with much La or Zr, and only 0.4 to 0.6 of the four highest measured constants, those of Nb₂O₅, SrTa₂O₆, LaLuO₃ and a bismuth borate.", "electronic_dielectric_constant": 4.58, "static_dielectric_constant": 23.1, "mean_born_charges_e": {"Ge": 4.17, "O": -2.19, "Te": 4.4}}, "run_times": ["r²SCAN+rVV10 relaxation, perturbation theory with a field and Allen–Feldman sums in our DFT code, 6 runs (99 to 102 atoms): 700 to 979 s each on 16 vCPUs (AMD EPYC, Intel Xeon)."]}